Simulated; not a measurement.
{"formula": "Sr8Ga16S31", "space_group": "P1", "property": "relaxed structure and formation energy", "method": {"name": "r²SCAN", "program": "dft", "known_error": "On compounds other than oxides and halides in our tests, it missed measured formation enthalpies by 0.06 eV per atom and volumes by 1.6% on average. Its competing phases and elements may have used any of our builds. Put on one zero, their energies agreed within 0.13 meV per atom in nine of ten, but about one magnetic run in fifty ended in another state."}, "notes": ["A learned potential took the relaxation's first steps, and DFT finished it. No distortion of lower symmetry was looked for, except any that an order of spins or orbitals brings, so the crystal may be unstable against one.", "The hull is built from a list of measured and predicted phases of these elements, in the same method. Most of those were relaxed by a learned potential and then loosely by DFT, which in a few left the potential's cell as it was.", "A label such as Sr1 counts that element's sites, in the structure's order.", "Our list of phases has no other structure of this formula, so none was compared.", "The relaxed crystal is itself among the listed phases, one from the Materials Project.", "The gap in r²SCAN is typically 20 to 30% too narrow, by our tests."], "structure": {"cell": {"a": 11.897, "b": 12, "c": 12.148, "alpha": 104.98, "beta": 104.66, "gamma": 118.68}, "sites": [["Sr", "1a", 0, 0, 0], ["Sr", "1a", 0.003, 0.5183, 0.004], ["Sr", "1a", 0.2488, 0.7563, 0.5011], ["Sr", "1a", 0.251, 0.2619, 0.4974], ["Sr", "1a", 0.4993, 0.5094, 0.0042], ["Sr", "1a", 0.5035, 0.0115, 0.0011], ["Sr", "1a", 0.7474, 0.7577, 0.5016], ["Sr", "1a", 0.753, 0.2612, 0.4988], ["Ga", "1a", 0.0064, 0.3553, 0.2463], ["Ga", "1a", 0.0153, 0.2482, 0.7537], ["Ga", "1a", 0.0953, 0.7467, 0.7522], ["Ga", "1a", 0.1568, 0.024, 0.7511], ["Ga", "1a", 0.2378, 0.4099, 0.2443], ["Ga", "1a", 0.2367, 0.5214, 0.753], ["Ga", "1a", 0.2666, 0.9186, 0.2524], ["Ga", "1a", 0.4838, 0.2754, 0.2472], ["Ga", "1a", 0.489, 0.7717, 0.2514], ["Ga", "1a", 0.5133, 0.2472, 0.7502], ["Ga", "1a", 0.5959, 0.7484, 0.7542], ["Ga", "1a", 0.6584, 0.0263, 0.7536], ["Ga", "1a", 0.7354, 0.5202, 0.7509], ["Ga", "1a", 0.7616, 0.9976, 0.2494], ["Ga", "1a", 0.764, 0.4918, 0.2497], ["Ga", "1a", 0.986, 0.8527, 0.253], ["S", "1a", 0.0426, 0.8015, 0.0879], ["S", "1a", 0.0419, 0.8018, 0.5879], ["S", "1a", 0.0446, 0.3019, 0.5911], ["S", "1a", 0.2065, 0.4667, 0.9179], ["S", "1a", 0.2089, 0.9684, 0.416], ["S", "1a", 0.2098, 0.9683, 0.9152], ["S", "1a", 0.2155, 0.4751, 0.4343], ["S", "1a", 0.276, 0.2345, 0.2414], ["S", "1a", 0.277, 0.7248, 0.7537], ["S", "1a", 0.287, 0.7383, 0.2531], ["S", "1a", 0.3107, 0.2264, 0.749], ["S", "1a", 0.4411, 0.5452, 0.7556], ["S", "1a", 0.4541, 0.5661, 0.2504], ["S", "1a", 0.4675, 0.0763, 0.2493], ["S", "1a", 0.474, 0.0444, 0.7504], ["S", "1a", 0.5445, 0.3031, 0.0858], ["S", "1a", 0.5445, 0.303, 0.5873], ["S", "1a", 0.5427, 0.8027, 0.0881], ["S", "1a", 0.5468, 0.807, 0.591], ["S", "1a", 0.704, 0.4642, 0.4119], ["S", "1a", 0.7084, 0.9672, 0.4136], ["S", "1a", 0.7055, 0.465, 0.9138], ["S", "1a", 0.7142, 0.9718, 0.9188], ["S", "1a", 0.7755, 0.7234, 0.7514], ["S", "1a", 0.7834, 0.6939, 0.2533], ["S", "1a", 0.794, 0.2013, 0.2466], ["S", "1a", 0.8165, 0.2317, 0.7589], ["S", "1a", 0.9393, 0.5434, 0.752], ["S", "1a", 0.9641, 0.0313, 0.2487], ["S", "1a", 0.9676, 0.5293, 0.2464], ["S", "1a", 0.9765, 0.0466, 0.7566]], "relaxed_in": "r²SCAN", "before_relaxation": {"source": "a calculated one from the Materials Project", "space_group": "P1", "cell": {"a": 11.984, "b": 12.081, "c": 12.255, "alpha": 104.94, "beta": 104.64, "gamma": 118.68}, "sites": [["Sr", "1a", 0, 0, 0], ["Sr", "1a", 0.0006, 0.5163, 0.002], ["Sr", "1a", 0.2476, 0.754, 0.4997], ["Sr", "1a", 0.2501, 0.261, 0.4972], ["Sr", "1a", 0.4983, 0.508, 0.0032], ["Sr", "1a", 0.5021, 0.0097, 0.0011], ["Sr", "1a", 0.7467, 0.7562, 0.5006], ["Sr", "1a", 0.7509, 0.259, 0.4992], ["Ga", "1a", 0.0029, 0.3526, 0.2464], ["Ga", "1a", 0.0142, 0.2456, 0.7509], ["Ga", "1a", 0.0936, 0.7449, 0.7517], ["Ga", "1a", 0.1569, 0.0229, 0.7504], ["Ga", "1a", 0.2351, 0.407, 0.241], ["Ga", "1a", 0.2352, 0.5206, 0.7525], ["Ga", "1a", 0.2651, 0.9161, 0.251], ["Ga", "1a", 0.4837, 0.2745, 0.2489], ["Ga", "1a", 0.4866, 0.7687, 0.249], ["Ga", "1a", 0.514, 0.2462, 0.7512], ["Ga", "1a", 0.5939, 0.7458, 0.7527], ["Ga", "1a", 0.6579, 0.0243, 0.7525], ["Ga", "1a", 0.7338, 0.5192, 0.7499], ["Ga", "1a", 0.761, 0.996, 0.2503], ["Ga", "1a", 0.7623, 0.4902, 0.2486], ["Ga", "1a", 0.9849, 0.8516, 0.2524], ["S", "1a", 0.0411, 0.8004, 0.0866], ["S", "1a", 0.0418, 0.8004, 0.5873], ["S", "1a", 0.0432, 0.3014, 0.5891], ["S", "1a", 0.2047, 0.4638, 0.9163], ["S", "1a", 0.2079, 0.966, 0.415], ["S", "1a", 0.2081, 0.9667, 0.9149], ["S", "1a", 0.2137, 0.4735, 0.4326], ["S", "1a", 0.2751, 0.2326, 0.2431], ["S", "1a", 0.2768, 0.7251, 0.7537], ["S", "1a", 0.283, 0.7335, 0.2496], ["S", "1a", 0.3112, 0.2264, 0.7492], ["S", "1a", 0.4389, 0.5421, 0.7541], ["S", "1a", 0.4535, 0.5634, 0.248], ["S", "1a", 0.468, 0.0747, 0.2499], ["S", "1a", 0.4736, 0.0424, 0.7511], ["S", "1a", 0.5421, 0.3012, 0.086], ["S", "1a", 0.5432, 0.3011, 0.5872], ["S", "1a", 0.5429, 0.8014, 0.0872], ["S", "1a", 0.5448, 0.8044, 0.5894], ["S", "1a", 0.7048, 0.4637, 0.4124], ["S", "1a", 0.7053, 0.9643, 0.413], ["S", "1a", 0.7055, 0.4651, 0.9139], ["S", "1a", 0.7129, 0.9694, 0.9177], ["S", "1a", 0.7752, 0.7233, 0.7504], ["S", "1a", 0.7811, 0.6927, 0.2523], ["S", "1a", 0.7901, 0.1988, 0.2468], ["S", "1a", 0.8156, 0.2302, 0.757], ["S", "1a", 0.9376, 0.5408, 0.7514], ["S", "1a", 0.9649, 0.0322, 0.2496], ["S", "1a", 0.9661, 0.5276, 0.2444], ["S", "1a", 0.9746, 0.0433, 0.7541]]}}, "values": {"formation_energy_eV_per_atom": -1.349, "energy_above_hull_meV_per_atom": 26, "cohesive_energy_eV_per_atom": 4.1, "band_gap_eV": 2.28, "gap_is_direct": true, "least_direct_gap_eV": 2.28, "density_g_per_cm3": 3.55, "volume_Å3_per_atom": 23.93, "magnetic_order": "none", "dimensions_of_bonding": 3, "is_polar": true, "nearest_neighbours_Å": {"Ga–S": 2.24, "Sr–S": 3.03}, "neighbours": {"Sr1 and Sr2": "7 S at 3.04 to 3.12 Å", "Sr3, Sr4, Sr5, Sr6, Sr7 and Sr8": "8 S at 3.03 to 3.21 Å", "Ga1 and Ga5": "3 S at 2.31 to 2.36 Å and 1 Ga at 2.51 Å [GaS₃, with angles of 95 to 117°]", "Ga2, Ga3, Ga4, Ga6, Ga7, Ga8, Ga9, Ga10, Ga11, Ga12, Ga13, Ga14, Ga15 and Ga16": "4 S at 2.24 to 2.32 Å [GaS₄, with angles of 96 to 124°]", "S1, S2, S3, S4, S5, S6, S7, S16, S17, S18, S19, S20, S21, S22 and S23": "2 Ga at 2.29 to 2.36 Å (65 to 84° apart) and 2 Sr at 3.03 to 3.17 Å", "S8, S9, S10, S11, S12, S13, S14, S15, S24, S25, S26, S27, S28, S29, S30 and S31": "2 Ga at 2.24 to 2.35 Å (113 to 119° apart) and 2 Sr at 3.05 to 3.21 Å"}, "shortest_distances_of_other_pairs_Å": {"Sr–Ga": 3.82}, "lowest_mixture_of_other_formulas": [{"formula": "SrGa2S4", "space_group": "Fddd", "share_of_atoms": 0.976, "formation_energy_eV_per_atom": -1.379, "structure_is_from": "the Materials Project"}, {"formula": "SrS", "space_group": "Fm-3m", "share_of_atoms": 0.012, "formation_energy_eV_per_atom": -2.464, "structure_is_from": "the Materials Project"}, {"formula": "Ga", "share_of_atoms": 0.012}], "energy_above_that_mixture_meV_per_atom": 26}, "notes_on_the_results": {"notes": ["Through its 7 to 8 S, each Sr shares edges with 2 Sr and 3 to 4 Ga, and corners with 3 to 4 Sr and 8 Ga. Through its 3 to 4 S, each Ga shares edges with 1 to 2 Sr and 0 to 1 Ga, and corners with 4 Sr and 2 to 3 Ga (Ga–S–Ga 65 to 119°).", "The formation energy is relative to fcc Sr (ferromagnetic in r²SCAN, unlike the real metal; the moments lower that metal by about 8 meV per Sr atom), α-Ga and orthorhombic S₈.", "No moments survive from a start with parallel spins.", "The band gap is direct, at the zone-boundary point k = (0.5, 0, −0.5). The valence bands are as high at the zone-boundary point k = (0.5, −0.5, 0), to within 0.01 eV. Here k is in the reciprocal axes of the conventional cell."]}, "run_times": {"relaxation_and_ground_state": ["The learned potential PET-MAD, first guess at the structure, which DFT may not use (55 atoms): 15 s on 4 vCPUs (Intel Xeon).", "r²SCAN single point, 2 runs (55 atoms): 75 s (8 k-points, spin-polarised) and 4.5 min (36 k-points) on 4 vCPUs (Intel Xeon).", "r²SCAN relaxation (55 atoms, 8 k-points, 6 steps): 5 s on one H100 GPU.", "r²SCAN single point with band energies, 2 runs (55 atoms, 8 k-points): 33 s (bands at 17 k-points) and 65 s (bands at 38 k-points) on 16 vCPUs.", "Together these used 50 vCPU-minutes and 5 s of an H100."]}}